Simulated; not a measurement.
{"formula": "C3H6N4O5", "space_group": "P2_1/c", "property": "Bader charges", "method": {"name": "r²SCAN+rVV10, with Bader's analysis of the density", "program": "our DFT code", "known_error": "In our tests on over 100 crystals, our DFT code's and VASP's mean charges of an element differed by 0.01 e in the median, and by about 0.3 e at most, in perchlorates, where our DFT code's match a calculation with all the electrons."}, "notes": ["Sites are numbered by element in the order of the structure's list, and are given only where an element's atoms differ by 0.05 e or more.", "A Bader charge is not an oxidation state: in a salt it's usually smaller, and in an alloy it also counts how the atoms share the space.", "Our own script averages the atoms' charges, and gives any maximum of the density on a bond between two like atoms of a non-metal or metalloid to those atoms.", "The remaining notes are on the crystal's structure and ground state.", "In a crystal of molecules, the gap in r²SCAN+rVV10 was typically 35 to 45% narrower than by G₀W₀ in our tests."], "structure": {"cell": {"a": 5.736, "b": 16.766, "c": 7.199, "beta": 114.67}, "sites": [["C", "4e", 0.0724, 0.0642, 0.3298], ["C", "4e", 0.272, 0.195, 0.3871], ["C", "4e", 0.3429, 0.0998, 0.6638], ["H", "4e", 0.013, 0.0144, 0.2246], ["H", "4e", 0.0911, 0.5901, 0.1507], ["H", "4e", 0.1075, 0.2226, 0.4], ["H", "4e", 0.1795, 0.1232, 0.6879], ["H", "4e", 0.3696, 0.2374, 0.331], ["H", "4e", 0.4893, 0.0771, 0.805], ["O", "4e", 0.1558, 0.631, 0.7078], ["O", "4e", 0.22, 0.7159, 0.9525], ["O", "4e", 0.2627, 0.0371, 0.5188], ["O", "4e", 0.2854, 0.0366, 0.0736], ["O", "4e", 0.4642, 0.1533, 0.1225], ["N", "4e", 0.1747, 0.1277, 0.2479], ["N", "4e", 0.2954, 0.6703, 0.8559], ["N", "4e", 0.3206, 0.1038, 0.1445], ["N", "4e", 0.4436, 0.1667, 0.5901]], "relaxed_in": "r²SCAN+rVV10", "starting_structure": "a measured one from the Crystallography Open Database"}, "values": {"mean_charges_e": {"C": 0.77, "H": 0.13, "O": -0.61, "N": -0.01}, "charges_of_unlike_sites_e": {"C1": 0.83, "C2": 0.67, "C3": 0.82, "H1": 0.15, "H2": 0.08, "H3": 0.12, "H4": 0.09, "H5": 0.17, "H6": 0.16, "O1": -0.49, "O2": -0.5, "O3": -1.1, "O4": -0.48, "O5": -0.5, "N1": -0.72, "N2": 0.7, "N3": 0.71, "N4": -0.73}, "mean_basin_volumes_Å3": {"C": 6.6, "H": 5.0, "O": 15.0, "N": 8.1}}, "ground_state": {"method": "r²SCAN+rVV10", "program": "our DFT code", "energy_above_hull_meV_per_atom": 612, "magnetic_order": "none"}, "run_times": {"this_property": ["Our DFT code, r²SCAN+rVV10 single point with Bader charges (72 atoms, 84 k-points): 54 s on 16 vCPUs (Intel Xeon)."]}}